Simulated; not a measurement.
{"formula": "Pb2MgWO6", "space_group": "Pnma", "property": "band gap", "method": {"name": "HSE06, without phonons or spin–orbit coupling, but for the values that name the coupling", "program": "dft", "known_error": "In our tests on 25 oxides of early transition metals to which it gave 2 to 4 eV, HSE06 missed the measured gap, mostly an edge of absorption, by 0.4 eV on average, and was usually too wide."}, "notes": ["The change that spin–orbit coupling makes to the gap is from HSE06 made self-consistent with it."], "structure": {"cell": {"a": 11.493, "b": 7.916, "c": 5.738}, "sites": [["Pb", "8d", 0.1473, 0.0067, 0.2093], ["Mg", "4c", 0.3789, 0.25, 0.2462], ["W", "4c", 0.1135, 0.25, 0.7434], ["O", "4c", 0.0026, 0.25, 0.9845], ["O", "4c", 0.01, 0.25, 0.5055], ["O", "4c", 0.2358, 0.25, 0.0275], ["O", "4c", 0.2501, 0.25, 0.5406], ["O", "8d", 0.1341, 0.0102, 0.7732]], "relaxed_in": "r²SCAN", "starting_structure": "a measured one from the Crystallography Open Database"}, "values": {"band_gap_eV": 3.46, "gap_type": "direct", "valence_top_at": "Γ", "conduction_bottom_at": "Γ", "least_direct_gap_eV": 3.46, "band_gap_with_spin_orbit_eV": 3.4, "least_direct_gap_with_spin_orbit_eV": 3.4}, "ground_state": {"method": "r²SCAN", "program": "dft", "energy_above_hull_meV_per_atom": 0, "band_gap_eV": 2.75, "band_gap_with_spin_orbit_eV": 2.69, "magnetic_order": "none"}, "run_times": {"this_property": ["HSE06 single point with band energies (40 atoms, 16 k-points, bands at 4 k-points): 57 s on 16 vCPUs (AMD EPYC).", "HSE06 single point (40 atoms, 8 k-points): 22 s on 16 vCPUs (AMD EPYC).", "HSE06+SOC single point (40 atoms, 8 k-points): 1.7 min on 32 vCPUs (AMD EPYC).", "Together these used 75 vCPU-minutes."]}}